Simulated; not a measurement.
{"material": "A free film of brookite (Pbca) TiO2 with (100) faces, 6 layers of cations thick, at its crystal's own lattice, with 1 × (O replaced by 2 F) on each face of the cell", "series": ["A free film of brookite (Pbca) TiO2 with (100) faces, 6 layers of cations thick, at its crystal's own lattice, with both faces ended alike. What changes is the ending."], "method": "Plane-wave PAW DFT in VASP 6.6.1, with static nuclei and a 600 eV cutoff, on a neutral periodic film of Ti12O22F4 with 14 Å of vacuum and a dipole correction. It was cut from the crystal's r²SCAN+rVV10 structure (indexed on a cell of 9.167, 5.441 and 5.123 Å at 90.0°, 90.0° and 90.0°), with a face of 5.123 × 5.441 Å at 90.0°. Energies are on a 2×2 k-mesh that is shifted off Γ. Levels are on a 2×2 one with Γ, which can miss a band's edge, and so are HSE06's energies, as differences from r²SCAN+rVV10's. One-shot HSE06 is HSE06's energy and levels on r²SCAN+rVV10's orbitals, without self-consistency. There is no vibrational energy, substrate or electrode. The learned potential PET-MAD, with an electrostatic term of ours, relaxed 858 arrangements of a face on 3 cuts of the crystal, with the inside held, and then 67 whole films. With its steps, r²SCAN+rVV10 relaxed 6 structures, and this is the lowest that keeps the phase. The others ended +0.20, +0.55, +0.59, +0.70 and +0.79 eV from it. No larger cell was searched, and no other phase unless the film fell into it. Every atom was free, with no symmetry. The other functionals' values are single points on that structure and on its crystal's. By our own marks, a film keeps its phase if at most a twentieth of its middle layers' bonds break, as few are new, and as vectors they lie within 0.35 Å of the crystal's on average. A bond that moves by over 1.2 Å counts as broken.", "known_errors": ["We have no measured energy for this sort of ending.", "The crystals' ionisation energies in HSE06, one-shot or self-consistent, against 9 from photoemission on oxides and GaN: 7% off on average (our mark is 10%), and 3 are too large in size; the changes between them are 71% off (mark 50%), and 24 of 27 go the right way. This missed our marks.", "A search with twice the effort, from another seed, found a lower form, by over 0.02 J/m², in 3 of 34 films with an ending or moved ions that keep their phase. The largest gain was 0.09 J/m², or 8% of their mean surface energy.", "The records give the forms so found, but a film with no such start may have missed as much.", "In PBEsol, Quantum ESPRESSO's energies for each area differ from VASP's by 1.1% on average, in 82 of our bare films.", "On average over the 83 of our bare TiO2 films that had both, one-shot HSE06 differs from self-consistent HSE06 by 1.2% in the energy for each area, -0.04 eV (-0.4%) in the ionisation energy and +0.40 eV (+10.1%) in the gap.", "All these functionals put the anatase, brookite and α-PbO₂-type crystals under rutile, but calorimetry has the first two 27 and 7 meV per cation over it (Ranade et al., 2002), so comparisons of TiO2's phases are biased against rutile."], "doubts": ["Some of these results are doubtful; see the notes after them."], "thickness_at_the_crystal's_density_nm": 1.38, "r²SCAN+rVV10_phase": "Of the 42 bonds that its middle has as cut, it has broken 0, and it has made 0 new. As vectors they lie 0.06 Å from the crystal's. The coordination there is 5.7. So it keeps its phase.", "energies": {"about": "The film's energy over that of its crystal and the gases, for the area of its two faces, so it's their mean. The cell takes up 4 HF and gives off 2 H2O, as free molecules at 0 K.", "surface_energy_J_per_m2": {"r²SCAN+rVV10": 0.129, "r²SCAN": -0.065, "PBEsol": -0.062, "LDA": 0.061, "one-shot HSE06": -0.132, "HSE06": -0.127}, "the_compound's_usual_phase": "rutile (P4₂/mnm)", "the_film's_energy_over_that_phase's_crystal_and_the_gases_meV_per_cation": {"r²SCAN+rVV10": 21.7, "r²SCAN": -47.7, "PBEsol": -59.8, "LDA": -14.1, "one-shot HSE06": -80.9, "HSE06": -78.5}, "its_own_crystal's_part_of_that_meV_per_cation": {"r²SCAN+rVV10": -15.8, "r²SCAN": -28.7, "PBEsol": -41.9, "LDA": -31.7, "one-shot HSE06": -42.7, "HSE06": -41.7}, "coverage": "3.59 × (O replaced by 2 F) per nm²", "energy_of_the_change_from_the_bare_film_eV": {"for": "each (O replaced by 2 F)", "r²SCAN+rVV10": -2.163, "r²SCAN": -2.119, "PBEsol": -1.862, "LDA": -1.999, "one-shot HSE06": -1.923, "HSE06": -1.932, "methods_agree_on_the_sign": "yes"}}, "r²SCAN+rVV10_stress": {"about": "The film's stress beyond its crystal's, as the mean of its two faces. It's positive where a face would shrink, and x is along the cell's first axis.", "surface_stress_N_per_m": {"xx": -0.66, "yy": -1.16, "xy": -0.02}}, "levels_eV": {"the_top's_vacuum_over_the_bottom's": {"r²SCAN+rVV10": -0.21, "r²SCAN": -0.22, "PBEsol": -0.21, "LDA": -0.2, "HSE06": -0.22}, "about_the_edges": "Against the vacuum beside each face. The film's own edges are its last filled and first empty levels, wherever in the film they lie. The crystal's edges are those of the bulk, placed by the mean potential at the middle layers' cations, so they leave out surface states and confinement.", "the_film's_own_edges": {"r²SCAN+rVV10": {"top": {"ionisation_energy": 8.72, "electron_affinity": 5.79}, "bottom": {"ionisation_energy": 8.93, "electron_affinity": 6.0}, "gap": 2.93}, "one-shot HSE06": {"top": {"ionisation_energy": 9.41, "electron_affinity": 4.94}, "bottom": {"ionisation_energy": 9.62, "electron_affinity": 5.14}, "gap": 4.48}, "HSE06": {"top": {"ionisation_energy": 9.53, "electron_affinity": 5.44}, "bottom": {"ionisation_energy": 9.75, "electron_affinity": 5.66}, "gap": 4.09}}, "the_crystal's_edges": {"r²SCAN+rVV10": {"top": {"ionisation_energy": 8.56, "electron_affinity": 5.85}, "bottom": {"ionisation_energy": 8.77, "electron_affinity": 6.05}, "gap": 2.72}, "one-shot HSE06": {"top": {"ionisation_energy": 9.27, "electron_affinity": 5.02}, "bottom": {"ionisation_energy": 9.48, "electron_affinity": 5.23}, "gap": 4.25}, "HSE06": {"top": {"ionisation_energy": 9.38, "electron_affinity": 5.51}, "bottom": {"ionisation_energy": 9.6, "electron_affinity": 5.73}, "gap": 3.86}}, "change_in_the_crystal's_ionisation_energy_from_the_bare_film_as_the_faces'_mean": {"r²SCAN+rVV10": 0.66, "one-shot HSE06": 0.65, "HSE06": 0.71, "methods_agree_on_the_sign": "yes"}}, "r²SCAN+rVV10_structure": {"about": "Coordinations are Hoppe's effective ones, with their weighted bond lengths. An anion's charge is Bader's, with its hydrogens'. A face's anions are those down to 1.2 Å under its outer layer of cations.", "space_group_within_0.05_A": "P1", "its_cut_leaves_two_like_faces": false, "the_crystal": {"coordination": 5.8, "bond_A": 1.943, "bader_charge_e": 2.35, "anions": ["16 O on 3 cations at 1.96 Å, -1.18 e"]}, "layers_of_cations_from_the_top": {"coordination": [4.8, 5.8, 5.7, 5.7, 5.7, 4.8], "bond_A": [1.882, 1.939, 1.94, 1.941, 1.931, 1.866], "bader_charge_e": [2.33, 2.36, 2.35, 2.35, 2.35, 2.32]}, "each_face's_anions_and_any_foreign_ones_inside": {"top": ["1 F on 1 cation at 1.74 Å, -0.59 e", "1 F on 2 cations at 1.99 Å, -0.72 e", "1 O on 2 cations at 1.81 Å, -1.04 e", "2 O on 3 cations at 1.95 Å, -1.14 e"], "bottom": ["1 F on 1 cation at 1.76 Å, -0.62 e", "1 F on 2 cations at 1.99 Å, -0.72 e", "2 O on 2 cations at 1.81 Å, -1.07 e", "1 O on 3 cations at 1.94 Å, -1.20 e"]}, "cell_A": [[5.123, 0.0, 0.0], [0.0, 5.441, 0.0], [0.0, 0.0, 30.4]], "fractional_positions": {"F": "0.4129 0.5193 0.7697; 0.7486 0.6619 0.6912; 0.0060 0.1321 0.3228; 0.3591 0.5887 0.2303", "Ti": "0.4200 0.5264 0.7125; 0.3407 0.0740 0.6593; 0.8511 0.3858 0.6500; 0.3376 0.5993 0.5814; 0.8289 0.9067 0.5795; 0.1096 0.1049 0.5035; 0.6080 0.4129 0.5021; 0.6110 0.9154 0.4299; 0.1087 0.6047 0.4297; 0.3458 0.1049 0.3528; 0.8380 0.4289 0.3504; 0.3288 0.6299 0.2875", "O": "0.2795 0.8213 0.6944; 0.6126 0.2276 0.6928; 0.1452 0.3451 0.6899; 0.0033 0.1094 0.6246; 0.5145 0.4015 0.6209; 0.5082 0.8981 0.6121; 0.0072 0.6188 0.6114; 0.1543 0.8621 0.5448; 0.6541 0.6613 0.5443; 0.7877 0.1605 0.5391; 0.2867 0.3614 0.5383; 0.9333 0.4000 0.4721; 0.4363 0.1222 0.4721; 0.9344 0.9005 0.4605; 0.4356 0.6216 0.4603; 0.2861 0.8623 0.3942; 0.7863 0.6625 0.3935; 0.1517 0.3647 0.3877; 0.6552 0.1571 0.3869; 0.5075 0.3998 0.3207; 0.9997 0.6056 0.3074; 0.4537 0.9146 0.3067"}}, "notes_on_the_results": {"doubts": ["It was cut through a plane of cations, which left at least one face grooved or stepped, with its outer plane only partly filled. Its layers here are equal groups of cations in order of their heights as cut, and one may span two planes. Its faces have since rearranged, and a cation has moved by 1.6 Å.", "It lies on another cut of the crystal than the one that breaks the fewest bonds, on which it ended higher or left its phase. Like films may lie on either cut, and a difference between them can be mainly due to that.", "The bare film that its change counts from lies on another cut of the crystal, so that change includes rearranging the film from one cut to the other."]}, "run_times": ["a crystal's r²SCAN+rVV10 relaxation in VASP, with steps from PET-MAD (24 atoms): 976 s on 16 vCPUs (Intel Xeon).", "a search of the faces with the learned potential PET-MAD, 7 runs (36 to 38 atoms): 79 to 414 s each on 16 vCPUs (AMD EPYC, Intel Xeon).", "a film's r²SCAN+rVV10 relaxation in VASP, with steps from PET-MAD, 9 runs (36 to 38 atoms): 635 to 2,312 s each on 16 vCPUs (AMD EPYC, Intel Xeon).", "relaxations with the learned potential PET-MAD, 3 runs (36 to 38 atoms): 19 to 31 s each on 8 vCPUs (AMD EPYC).", "a film's single points in VASP, in r²SCAN+rVV10, r²SCAN, PBEsol and the LDA, with Bader's charges by critic2, 2 runs (36 to 38 atoms): 564 to 686 s each on 16 vCPUs (Intel Xeon).", "a film's one-shot HSE06 single point in VASP, after one in r²SCAN+rVV10, 2 runs (36 to 38 atoms): 364 to 809 s each on 16 vCPUs (AMD EPYC).", "a film's HSE06 single point in VASP, after one in r²SCAN+rVV10, 2 runs (36 to 38 atoms): 2,184 to 2,984 s each on 32 vCPUs (AMD EPYC).", "a crystal's single points in VASP, in r²SCAN+rVV10, r²SCAN, PBEsol and the LDA, with Bader's charges by critic2, 2 runs (6 to 24 atoms): 170 to 459 s each on 8 vCPUs (AMD EPYC).", "a crystal's one-shot HSE06 single point in VASP, after one in r²SCAN+rVV10, 2 runs (24 atoms): 167 to 318 s each on 16 vCPUs (AMD EPYC).", "a crystal's HSE06 single point in VASP, after one in r²SCAN+rVV10, 3 runs (6 to 24 atoms): 2,179 to 6,388 s each on 32 vCPUs (AMD EPYC).", "a crystal's single points in VASP, in r²SCAN+rVV10, r²SCAN, PBEsol and the LDA, with Bader's charges by critic2 (24 atoms): 640 s on 16 vCPUs (AMD EPYC).", "a crystal's r²SCAN+rVV10 relaxation in VASP, with steps from PET-MAD (6 atoms): 218 s on 8 vCPUs (AMD EPYC).", "a crystal's one-shot HSE06 single point in VASP, after one in r²SCAN+rVV10 (6 atoms): 351 s on 8 vCPUs (AMD EPYC).", "a molecule's r²SCAN+rVV10 relaxation in VASP, and its single points in the other functionals, 2 runs (2 to 3 atoms): 457 to 496 s each on 16 vCPUs (AMD EPYC)."]}